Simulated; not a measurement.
{"formula": "ZrI3", "space_group": "Pmmn", "property": "relaxed structure and ground state", "method": {"name": "BEEF-vdW", "program": "VASP 6.6.1", "in_general": "The crystal is relaxed with density functional theory in VASP, a plane-wave PAW code, using BEEF-vdW, a nonlocal van der Waals functional that was trained on molecules, solids and surfaces, with spin. DFT starts from a learned potential's guess (PET-MAD or PET-OMat) where that lies near the starting structure, and from the starting structure too where the guess goes far. A few collinear magnetic orders are tried wherever a moment survives, and the relaxation keeps the starting symmetry unless such an order lowers it. All this is at 0 K, for perfectly ordered crystals, without zero-point energy, spin–orbit coupling or a Hubbard U. VASP gives the energies, forces and stresses, and our own optimiser moves the atoms and the cell, with the stress corrected for the finite cutoff.", "caveats": ["Spin–orbit coupling, which is left out, may narrow or close this gap. In our tests on 207 iodides, pooled over methods from PBE and r²SCAN to hybrids and G₀W₀, it took 0.2 eV off the gap in the median, and up to 0.5.", "An early structure has it in P6₃/mcm. This is the later one, in Pmmn, with Zr in pairs."]}, "values": {"volume_Å3_per_atom": 44.42, "density_g_per_cm3": 4.41, "formation_energy_eV_per_atom": -0.962, "band_gap_eV": 0.26, "least_direct_gap_eV": 0.31, "magnetic_order": "none"}, "structure": {"origin_choice": 2, "cell": {"a": 6.735, "b": 13.507, "c": 7.813}, "sites": [["Zr", "4f", 0.0185, 0.25, 0.2461], ["I", "2a", 0.25, 0.25, 0.9326], ["I", "2b", 0.25, 0.75, 0.4503], ["I", "4e", 0.25, 0.093, 0.4033], ["I", "4e", 0.25, 0.5979, 0.9052]], "relaxed_in": "BEEF-vdW", "starting_structure": "a calculated one from the Materials Project", "before_relaxation": {"space_group": "Pmmn", "origin_choice": 2, "cell": {"a": 6.68, "b": 13.194, "c": 7.6}, "sites": [["Zr", "4f", 0.0178, 0.25, 0.2469], ["I", "2a", 0.25, 0.25, 0.9266], ["I", "2b", 0.25, 0.75, 0.4424], ["I", "4e", 0.25, 0.0904, 0.4076], ["I", "4e", 0.25, 0.595, 0.9081]]}}, "notes_on_the_results": {"notes": ["Relaxed ZrI₃: space group Pmmn, 16 atoms in the primitive cell, 44.42 Å³ per atom, 4.41 g/cm³", "Neighbours: Zr has 6 I (3 at 2.90 and 3 at 2.98 Å) and 2 Zr at 3.12 and 3.62 Å [ZrI₆ octahedron, angles 87 to 94°]. I1 has 2 Zr at 2.90 Å (65° apart). I2 has 2 Zr at 2.98 Å (75° apart). I3 has 2 Zr at 2.90 Å (65° apart). I4 has 2 Zr at 2.98 Å (75° apart).", "The strongest bonds, judged by their lengths, form chains, and the shortest contact between those is I–I at 4.46 Å.", "Formation energy: −0.962 eV per atom, from hcp Zr (space group P6_3/mmc) and solid I₂ (space group Cmce).", "Magnetism: no moments. No lower state came from starting with parallel or opposed spins.", "Band gap (BEEF-vdW): 0.26 eV, indirect, from the zone-boundary point k = (0.5, 0.5, 0.5) to the zone-boundary point k = (0, 0.5, 0.5). The least direct gap is 0.31 eV, at the zone-boundary point k = (0.5, 0.5, 0.5). Spin–orbit coupling, which is left out, may narrow or close this gap. In our tests on 207 iodides, pooled over methods from PBE and r²SCAN to hybrids and G₀W₀, it took 0.2 eV off the gap in the median, and up to 0.5. Here k is in the reciprocal axes of the conventional cell."]}, "run_times": {"this_calculation": ["The learned potential PET-MAD, first guess at the structure, which DFT may not use (16 atoms): 13 s on 4 vCPUs (AMD EPYC).", "VASP, BEEF-vdW single point, 4 runs (16 atoms): from 55 s (8 k-points, spin-polarised, light settings) to 3.0 min (32 k-points) on 32 vCPUs (Intel Xeon), summing to 6.4 min.", "The learned potential PET-OMat, finite-difference Hessian to precondition DFT's relaxation, 2 runs (16 atoms): 12 s each on 4 vCPUs (Intel Xeon).", "VASP, BEEF-vdW relaxation, 2 runs (16 atoms): 3.5 min (36 k-points, 3 steps) and 6.2 min (18 k-points, 7 steps) on 32 vCPUs (Intel Xeon).", "VASP, BEEF-vdW single point with band energies (16 atoms, 36 k-points, bands at 113 k-points): 6.1 min on 32 vCPUs (AMD EPYC).", "Together these used 12 vCPU-hours."]}}